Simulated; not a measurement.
{"material": "amorphous Hf₆₅Al₃₅ oxynitride with 50% N", "nominal_atomic_percent": {"Al": 14.23, "Hf": 26.42, "N": 29.67, "O": 29.67}, "how_its_cells_were_made": "The learned potential PET-MAD-S 1.6 cooled 6 melts of about 101 atoms (starting temperature 4300 to 4400 K) at 95 to 97 K/ps, with its pressure corrected to DFT's, to 45% of their starting temperature, and then to 300 K in a few ps. VASP, in r²SCAN+rVV10 without spin, then relaxed each glass's atoms and volume at 0 K. Springs kept the hot anions from pairing. So fast a quench leaves more disorder than a real glass has, and the composition may really crystallise or unmix.", "cell": "Number 4 of 6. One cell's values scatter about the glass's.", "atoms_in_the_cell": {"Al": 14, "Hf": 27, "N": 30, "O": 30}, "structure": {"method": "A learned potential's quench, last relaxed in r²SCAN+rVV10 by our DFT code.", "cubic_cell_side_angstrom": 10.737, "positions_angstrom": {"Al": [[8.28, 8.42, 2.9], [9.6, 2.34, 4.93], [2.89, 8.97, 2.34], [0.25, 4.23, 6.76], [0.57, 1.92, 9.15], [6.58, 1.28, 5.64], [9.3, 4.0, 9.32], [4.25, 1.06, 8.0], [7.03, 3.59, 0.39], [0.96, 0.14, 0.27], [2.14, 4.05, 3.95], [7.79, 4.05, 6.71], [5.85, 9.44, 2.85], [9.45, 6.01, 0.91]], "Hf": [[1.6, 5.94, 1.56], [9.69, 8.42, 10.08], [4.99, 1.01, 0.09], [6.66, 3.53, 3.69], [1.36, 9.52, 7.65], [3.87, 9.86, 5.74], [6.79, 8.3, 0.37], [10.2, 3.14, 1.94], [9.29, 6.78, 7.49], [6.64, 7.23, 5.36], [1.16, 6.18, 9.32], [2.42, 2.09, 6.15], [6.27, 9.34, 8.0], [6.56, 5.94, 9.18], [8.59, 0.76, 10.41], [2.5, 3.09, 0.7], [8.84, 9.71, 5.66], [3.82, 7.07, 7.46], [4.09, 1.42, 3.51], [5.17, 5.77, 2.11], [9.42, 5.44, 4.24], [4.16, 4.01, 8.82], [8.36, 0.62, 3.16], [1.68, 6.95, 5.09], [4.59, 4.54, 5.81], [3.83, 8.84, 10.27], [0.68, 10.43, 4.12]], "N": [[3.65, 3.14, 4.44], [2.55, 0.56, 4.59], [5.71, 5.43, 4.24], [8.34, 6.96, 9.42], [6.14, 3.98, 1.89], [2.95, 5.73, 6.11], [7.87, 8.29, 6.81], [2.79, 0.29, 7.17], [4.05, 2.84, 7.15], [5.41, 7.87, 9.33], [3.69, 2.29, 9.84], [0.74, 1.98, 0.33], [0.27, 7.06, 0.26], [8.38, 0.92, 5.4], [2.47, 8.45, 6.26], [8.82, 4.27, 0.35], [10.47, 5.07, 8.34], [10.38, 5.39, 2.42], [4.64, 10.47, 9.28], [1.43, 4.69, 10.69], [7.72, 9.76, 9.72], [6.19, 1.33, 3.74], [10.42, 1.41, 3.51], [5.17, 8.28, 6.43], [10.63, 8.09, 8.29], [5.38, 5.51, 7.48], [8.72, 3.49, 3.69], [5.57, 0.28, 6.78], [9.49, 9.56, 3.72], [10.69, 6.07, 5.75]], "O": [[5.83, 4.16, 9.89], [3.11, 5.71, 8.94], [0.92, 0.15, 9.18], [6.25, 6.3, 0.43], [3.5, 4.82, 1.51], [7.47, 9.86, 1.97], [6.8, 1.84, 10.56], [0.99, 3.49, 5.23], [1.46, 3.39, 2.5], [2.24, 5.77, 3.55], [6.57, 3.1, 5.89], [7.84, 4.35, 8.39], [6.07, 7.74, 2.4], [7.98, 5.66, 6.04], [2.31, 9.96, 0.94], [2.51, 8.21, 8.92], [8.6, 7.63, 1.27], [1.59, 8.61, 3.47], [3.3, 7.54, 1.35], [8.71, 1.67, 1.47], [6.94, 9.13, 4.34], [4.2, 9.67, 3.48], [0.08, 10.15, 6.06], [9.42, 3.41, 6.33], [1.08, 2.74, 7.66], [5.16, 9.73, 1.02], [8.27, 6.98, 3.9], [10.07, 10.2, 0.42], [3.76, 1.57, 1.62], [9.5, 2.15, 9.15]]}}, "density": {"method": "The volume that VASP's r²SCAN+rVV10 gave after the learned potential's quench.", "known_error": "It was 4% from the measured density (root mean square) in 45 oxide glasses and dense films.", "g_per_cm3": 8.18}, "thermal_conductivity": {"method": "Calculated by the harmonic theory of Allen and Feldman, in r²SCAN+rVV10 without spin, by our plane-wave PAW DFT code. That relaxed the cell's atoms again at its volume, to 0.003 eV/Å, and found its force constants by perturbation theory, at 500 eV and Γ. They were interpolated to 4×4×4 wavevectors, with the long-ranged forces of the Born charges. A mode's diffusivity sums its couplings to the others by the heat flux, and we gave that sum's delta function a Gaussian's standard deviation of 1.3 meV, which is four spacings of the lower half of the modes. The modes have Bose–Einstein statistics, and the structure is frozen at every temperature. Anharmonicity, the long free paths of sound waves, any electrons' heat and a film's interfaces are left out.", "known_error": "It usually reads low, and it failed its check on films. For about 55 bulk oxide glasses at room temperature, it gave a median 0.8 of the measured value, and 0.65 to 1.1 for eight in ten. About a quarter of those were measured as diffusivities, which we multiplied by our own heat capacities. For 19 oxide and nitride films the median was 0.8 too, but that range was 0.5 to 1.6, and it predicted the changes between one laboratory's films no better than assuming none. In–Zn and In–Ga–Zn oxides read 0.45 to 0.75, and no oxide of Hf or Zr could be checked. Other temperatures are nearly unchecked, and the cold values can be much lower still, as Si₃N₄'s was at 100 K.", "at_300_k_w_per_m_k": 0.776, "along_x_y_and_z_at_300_k_w_per_m_k": [0.772, 0.791, 0.765], "by_temperature_w_per_m_k": {"100 K": 0.361, "150 K": 0.505, "200 K": 0.62, "250 K": 0.709, "300 K": 0.776, "400 K": 0.862, "500 K": 0.912, "600 K": 0.942}}, "dielectric_response": {"method": "Perturbation theory in r²SCAN+rVV10 by our DFT code, on a shifted 2×2×2 mesh, with the ions' part from the harmonic modes at Γ. One soft mode can dominate that part in a cell.", "known_error": "These weren't themselves checked against measurements. In 356 oxide cells both constants were a median 2% above those of a method in VASP, whose static constant erred by about 25% against measured oxides. That one was 1.6 to 1.8 times too high for five of nine films with much La or Zr, and only 0.4 to 0.6 of the four highest measured constants, those of Nb₂O₅, SrTa₂O₆, LaLuO₃ and a bismuth borate.", "electronic_dielectric_constant": 5.35, "static_dielectric_constant": 20.4, "mean_born_charges_e": {"Al": 2.94, "Hf": 4.67, "N": -3.1, "O": -2.47}}, "run_times": ["r²SCAN+rVV10 relaxation, perturbation theory with a field and Allen–Feldman sums in our DFT code (101 atoms): 772 s on 16 vCPUs (AMD EPYC)."]}